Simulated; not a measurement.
{"formula": "BaSrMgSi2O7", "space_group": "P2_1", "property": "phonon spectrum", "method": {"name": "harmonic phonons by finite displacements in r²SCAN", "program": "The DFT code for the forces and phonopy 4.13 for the interpolation, with our own scripts for the force constants and sums", "known_error": "In our tests of r²SCAN on insulators without moments, the highest optical frequency at Γ, without any longitudinal shift, was typically 1.3% from the measured one (91 crystals) and the entropy at 298 K 1.2% (62), with nine in ten within about 6 and 4%, but one soft polar mode was 30% too low."}, "notes": ["The force constants are from frozen waves at 8 distinct wavevectors, on a superlattice that is at least 10 Å across.", "The LO–TO splitting is from Born charges and ε∞ found by perturbation theory with r²SCAN.", "The optical frequencies at Γ are without the shift of the longitudinal modes.", "The sums over the modes are given whether or not the crystal survives to each temperature, and leave out anharmonicity and thermal expansion.", "An instability between the calculated wavevectors could be missed, as could a weak one to a uniform strain.", "The Debye temperature is that of a Debye spectrum with the same mean frequency, and can lie far from the usual one, which rests on the sound waves.", "The dispersion's lines are in the reciprocal axes of the conventional cell, and run from Γ up to the wave that doubles the primitive cell. A point with * is interpolated, which is least sure for the lowest branches, and can make a real mode imaginary. At ζ = 0 the longitudinal modes have their shift for that direction.", "Wavevectors q are in the reciprocal axes of the conventional cell.", "The remaining notes are on the crystal's structure and ground state.", "The gap in r²SCAN is typically 20 to 30% too narrow, by our tests."], "structure": {"cell": {"a": 5.275, "b": 8.122, "c": 8.126, "beta": 90.91}, "sites": [["Ba", "2a", 0.0131, 0, 0.0881], ["Sr", "2a", 0.0042, 0.6662, 0.4162], ["Mg", "2a", 0.4979, 0.8335, 0.747], ["Si", "2a", 0.4446, 0.4708, 0.6016], ["Si", "2a", 0.4562, 0.1952, 0.8767], ["O", "2a", 0.2397, 0.6911, 0.1273], ["O", "2a", 0.2513, 0.9727, 0.4045], ["O", "2a", 0.2953, 0.4111, 0.4347], ["O", "2a", 0.3109, 0.0274, 0.8189], ["O", "2a", 0.3122, 0.642, 0.6613], ["O", "2a", 0.3357, 0.2551, 0.0503], ["O", "2a", 0.3492, 0.3333, 0.7404]], "relaxed_in": "r²SCAN", "starting_structure": "a calculated one from the Materials Project"}, "values": {"has_imaginary_modes": false, "highest_frequency_cm-1": 1064, "optical_frequencies_at_gamma_cm-1": [70, 82, 87, 99, 102, 109, 122, 128, 134, 134, 152, 154, 162, 167, 167, 188, 190, 196, 198, 201, 206, 208, 221, 224, 239, 250, 255, 283, 291, 301, 316, 317, 347, 349, 361, 380, 380, 425, 443, 450, 450, 463, 463, 470, 473, 492, 493, 550, 553, 573, 581, 584, 593, 640, 657, 832, 832, 895, 896, 905, 914, 916, 962, 963, 972, 981, 982, 994, 995], "highest_longitudinal_frequency_at_gamma_cm-1": 1064, "frequencies_at_zone_boundary_cm-1": {"q = (0, 0, 1/2)": [59, 59, 69, 70, 87, 90, 95, 102, 106, 110, 119, 132, 139, 153, 157, 161, 170, 171, 175, 179, 195, 197, 209, 216, 228, 237, 243, 250, 261, 262, 268, 275, 307, 314, 325, 327, 342, 349, 364, 368, 443, 446, 456, 460, 468, 468, 481, 494, 514, 526, 533, 536, 570, 574, 594, 598, 651, 652, 837, 838, 896, 897, 906, 915, 946, 950, 977, 978, 979, 982, 1005, 1007], "q = (0, 1/2, 0)": [59, 59, 64, 64, 90, 90, 96, 96, 108, 108, 129, 129, 148, 148, 161, 161, 171, 171, 175, 175, 194, 194, 213, 213, 233, 233, 245, 245, 264, 264, 271, 271, 311, 311, 325, 325, 344, 344, 367, 367, 446, 446, 455, 455, 469, 469, 487, 487, 522, 522, 533, 533, 571, 571, 597, 597, 652, 652, 838, 838, 896, 896, 911, 911, 949, 949, 977, 977, 981, 981, 1006, 1006], "q = (1/2, 0, 0)": [66, 70, 76, 90, 91, 92, 102, 106, 106, 112, 115, 124, 133, 135, 136, 146, 149, 159, 163, 165, 183, 200, 202, 210, 220, 225, 226, 234, 243, 250, 287, 289, 320, 320, 329, 343, 352, 353, 392, 394, 425, 446, 454, 454, 467, 474, 474, 480, 489, 493, 546, 546, 567, 567, 581, 610, 647, 649, 832, 832, 896, 898, 912, 912, 918, 957, 979, 980, 990, 992, 994, 1063], "q = (1/2, 0, 1/2)": [67, 79, 80, 89, 90, 92, 99, 103, 114, 118, 124, 126, 126, 130, 136, 140, 157, 163, 174, 178, 185, 190, 200, 203, 230, 232, 236, 236, 250, 254, 271, 278, 303, 311, 336, 336, 350, 351, 374, 378, 445, 450, 461, 462, 471, 476, 478, 488, 498, 504, 523, 526, 563, 568, 597, 603, 650, 650, 835, 835, 895, 896, 913, 916, 933, 942, 983, 983, 988, 990, 1023, 1028], "q = (0, 1/2, 1/2)": [68, 68, 81, 81, 85, 85, 95, 95, 106, 106, 133, 133, 139, 139, 153, 153, 166, 166, 186, 186, 200, 200, 206, 206, 220, 220, 251, 251, 268, 268, 292, 292, 304, 304, 312, 312, 327, 327, 394, 394, 441, 441, 457, 457, 470, 470, 482, 482, 521, 521, 529, 529, 559, 559, 601, 601, 659, 659, 839, 839, 899, 899, 909, 909, 944, 944, 978, 978, 980, 980, 1007, 1007], "q = (1/2, 1/2, 0)": [73, 73, 80, 80, 90, 90, 106, 106, 111, 111, 128, 128, 133, 133, 136, 136, 159, 159, 177, 177, 183, 183, 203, 203, 231, 231, 237, 237, 253, 253, 273, 273, 308, 308, 335, 335, 350, 350, 378, 378, 448, 448, 459, 459, 473, 473, 484, 484, 501, 501, 526, 526, 564, 564, 600, 600, 649, 649, 835, 835, 895, 895, 914, 914, 937, 937, 983, 983, 988, 988, 1026, 1026], "q = (1/2, 1/2, 1/2)": [76, 76, 84, 84, 91, 91, 99, 99, 111, 111, 124, 124, 131, 131, 143, 143, 168, 168, 184, 184, 190, 190, 196, 196, 204, 204, 238, 238, 271, 271, 293, 293, 301, 301, 322, 322, 340, 340, 382, 382, 446, 446, 460, 460, 472, 472, 486, 486, 503, 503, 522, 522, 565, 565, 598, 598, 654, 654, 838, 838, 896, 896, 908, 908, 942, 942, 985, 985, 998, 998, 1012, 1012]}, "dispersion_cm-1": {"(ζ, 0, 0)": {"ζ = 0": [0, 0, 0, 70, 82, 87, 99, 102, 110, 122, 128, 134, 134, 152, 162, 164, 167, 168, 189, 193, 198, 199, 201, 208, 215, 224, 233, 239, 250, 270, 283, 301, 303, 316, 317, 347, 349, 362, 380, 381, 425, 443, 450, 450, 463, 463, 470, 477, 492, 493, 551, 553, 573, 582, 584, 620, 640, 660, 832, 832, 895, 899, 905, 914, 916, 962, 963, 972, 982, 994, 995, 1064], "ζ = 1/4*": [49, 50, 72, 83, 84, 94, 99, 103, 104, 116, 123, 130, 137, 141, 143, 150, 156, 161, 175, 176, 194, 199, 201, 208, 219, 226, 229, 237, 247, 261, 286, 294, 315, 319, 319, 350, 351, 354, 386, 387, 425, 445, 451, 452, 465, 470, 473, 477, 491, 493, 549, 550, 571, 574, 581, 615, 642, 656, 832, 832, 896, 898, 908, 913, 916, 964, 971, 972, 988, 992, 993, 1063], "ζ = 1/2": [66, 70, 76, 90, 91, 92, 102, 106, 106, 112, 115, 124, 133, 135, 136, 146, 149, 159, 163, 165, 183, 200, 202, 210, 220, 225, 226, 234, 243, 250, 287, 289, 320, 320, 329, 343, 352, 353, 392, 394, 425, 446, 454, 454, 467, 474, 474, 480, 489, 493, 546, 546, 567, 567, 581, 610, 647, 649, 832, 832, 896, 898, 912, 912, 918, 957, 979, 980, 990, 992, 994, 1063]}, "(0, ζ, 0)": {"ζ = 0": [0, 0, 0, 70, 83, 87, 99, 102, 109, 124, 133, 134, 149, 152, 154, 162, 167, 167, 188, 190, 196, 199, 206, 208, 218, 221, 236, 239, 250, 255, 283, 291, 301, 316, 317, 347, 350, 361, 380, 392, 425, 443, 450, 460, 463, 470, 473, 492, 492, 512, 550, 557, 573, 581, 587, 593, 640, 657, 832, 845, 895, 896, 907, 914, 946, 962, 972, 975, 981, 982, 995, 1015], "ζ = 1/4*": [33, 37, 57, 73, 78, 91, 95, 98, 109, 116, 134, 138, 143, 148, 156, 159, 168, 172, 181, 184, 194, 199, 209, 212, 224, 227, 235, 247, 251, 260, 275, 289, 310, 311, 322, 328, 355, 356, 370, 375, 437, 445, 454, 458, 465, 473, 477, 490, 499, 516, 547, 547, 574, 575, 591, 597, 644, 656, 834, 843, 896, 896, 908, 913, 946, 956, 976, 976, 980, 982, 999, 1012], "ζ = 1/2": [59, 59, 64, 64, 90, 90, 96, 96, 108, 108, 129, 129, 148, 148, 161, 161, 171, 171, 175, 175, 194, 194, 213, 213, 233, 233, 245, 245, 264, 264, 271, 271, 311, 311, 325, 325, 344, 344, 367, 367, 446, 446, 455, 455, 469, 469, 487, 487, 522, 522, 533, 533, 571, 571, 597, 597, 652, 652, 838, 838, 896, 896, 911, 911, 949, 949, 977, 977, 981, 981, 1006, 1006]}, "(0, 0, ζ)": {"ζ = 0": [0, 0, 0, 70, 82, 88, 99, 102, 110, 122, 128, 134, 148, 152, 155, 162, 167, 168, 189, 194, 196, 198, 201, 208, 215, 224, 238, 239, 250, 255, 283, 291, 301, 316, 317, 349, 349, 361, 380, 394, 425, 443, 450, 459, 463, 470, 472, 490, 493, 515, 553, 554, 573, 584, 584, 593, 640, 657, 832, 845, 895, 896, 905, 916, 945, 963, 972, 977, 982, 982, 994, 1015], "ζ = 1/4*": [34, 37, 59, 73, 83, 87, 93, 102, 108, 117, 127, 139, 143, 145, 153, 162, 167, 176, 180, 185, 193, 199, 207, 210, 222, 230, 237, 246, 254, 259, 275, 290, 309, 311, 321, 329, 354, 356, 372, 374, 438, 445, 454, 461, 464, 469, 480, 487, 499, 519, 544, 549, 572, 578, 589, 597, 644, 656, 833, 843, 896, 896, 905, 915, 945, 956, 975, 978, 980, 982, 998, 1013], "ζ = 1/2": [59, 59, 69, 70, 87, 90, 95, 102, 106, 110, 119, 132, 139, 153, 157, 161, 170, 171, 175, 179, 195, 197, 209, 216, 228, 237, 243, 250, 261, 262, 268, 275, 307, 314, 325, 327, 342, 349, 364, 368, 443, 446, 456, 460, 468, 468, 481, 494, 514, 526, 533, 536, 570, 574, 594, 598, 651, 652, 837, 838, 896, 897, 906, 915, 946, 950, 977, 978, 979, 982, 1005, 1007]}}, "density_of_states": {"bin_width_cm-1": 100, "percent_of_modes": [10, 21, 14, 11, 12, 9, 4, 0, 6, 12, 2]}, "mean_frequency_cm-1": 423, "mean_frequency_by_element_cm-1": {"Ba": 107, "Sr": 132, "Mg": 358, "Si": 588, "O": 473}, "debye_temperature_of_the_mean_frequency_K": 812, "widest_gap_cm-1": 172, "branch_groups": [{"branches": 40, "range_cm-1": [0, 395], "kinetic_energy_percent": {"O": 50, "Ba": 15, "Sr": 15, "Si": 10}}, {"branches": 16, "range_cm-1": [425, 620], "kinetic_energy_percent": {"O": 72, "Si": 15, "Mg": 13}}, {"branches": 2, "range_cm-1": [640, 660], "kinetic_energy_percent": {"Si": 53, "O": 45}}, {"branches": 2, "range_cm-1": [832, 845], "kinetic_energy_percent": {"O": 86, "Si": 13}}, {"branches": 12, "range_cm-1": [894, 1064], "kinetic_energy_percent": {"O": 64, "Si": 35}}], "zero_point_energy_meV_per_atom": 78.7, "vibrational_free_energy_meV_per_atom": {"50 K": 79, "100 K": 77, "200 K": 67, "298 K": 51, "600 K": -32, "1000 K": -196}, "vibrational_entropy_J_per_K_mol_atoms": {"50 K": 1.5, "100 K": 5.3, "200 K": 12.8, "298 K": 19.1, "600 K": 33.2, "1000 K": 45.0}, "isochoric_heat_capacity_J_per_K_mol_atoms": {"50 K": 3.3, "100 K": 7.9, "200 K": 14.0, "298 K": 17.6, "600 K": 22.3, "1000 K": 23.9}, "isochoric_specific_heat_at_298_K_J_per_g_K": 0.505, "mean_on_site_force_constant_N_per_m": {"Ba": 115, "Sr": 109, "Mg": 217, "Si": 743, "O": 287}, "rms_displacement_along_one_axis_at_298_K_Å": {"Ba": 0.086, "Sr": 0.087, "Mg": 0.079, "Si": 0.071, "O": 0.094}, "rms_displacement_along_one_axis_at_0_K_Å": {"Ba": 0.037, "Sr": 0.041, "Mg": 0.05, "Si": 0.042, "O": 0.059}, "rms_displacement_by_axis_at_298_K_Å": {"Ba": {"a": 0.085, "b": 0.085, "c": 0.086}, "Sr": {"a": 0.085, "b": 0.092, "c": 0.085}, "Mg": {"a": 0.086, "b": 0.075, "c": 0.075}, "Si": {"a": 0.07, "b": 0.072, "c": 0.071}, "O": {"a": 0.088, "b": 0.098, "c": 0.096}}}, "ground_state": {"method": "r²SCAN", "program": "dft", "energy_above_hull_meV_per_atom": 1, "magnetic_order": "none"}, "notes_on_the_results": {"notes": ["The zone's boundary is listed only where a wave doubles the cell. The softest mode there has 69% of its kinetic energy on Ba and 20% on O, and moves the atoms mostly along a. Ba moves furthest."]}, "run_times": {"this_property": ["r²SCAN single point, 73 runs (24 atoms, 32 k-points): 23 to 39 s each on 4 vCPUs (AMD EPYC), summing to 34 min.", "r²SCAN single point, 252 runs (48 atoms, 16 k-points): 10 to 46 s each on 16 vCPUs (AMD EPYC), summing to 74 min.", "r²SCAN DFPT permittivity and Born charges with their ground state (24 atoms, 24 k-points, further k-points of its own for the field's response): 26 s on 16 vCPUs (AMD EPYC).", "phonopy, phonon spectrum and thermal properties from given force constants (24 atoms): 6 s on 4 vCPUs (AMD EPYC).", "phonopy, phonon density of states from given force constants (24 atoms): 3 s on 4 vCPUs (AMD EPYC).", "phonopy, phonon dispersion from given force constants (24 atoms): 1 s on 4 vCPUs (AMD EPYC).", "Together these used 22 vCPU-hours."]}}